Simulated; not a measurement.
{"formula": "K3PdCl5", "space_group": "P4/mbm", "property": "electric field gradients and quadrupole couplings", "method": {"name": "r²SCAN+rVV10", "program": "dft", "known_error": "In our tests on 74 crystals, 83 quadrupole couplings of various elements lay typically 10% from the measured ones, and within 25% four times in five, though small ones can be far off."}, "notes": ["The gradients are for atoms at rest. Vzz is the tensor's principal value of largest size. A coupling is the size of eQVzz/h, for the isotope's tabulated quadrupole moment Q (Stone, IAEA, INDC(NDS)-0833, 2021). A site's number counts its element's sites in the structure's order.", "The remaining notes are on the crystal's structure and ground state.", "In our tests on compounds of Rh, Ir, Pd, Pt or Au with oxygen or a halogen, the gap in r²SCAN+rVV10 was typically 30 to 50% narrower than HSE06's, which may itself be too wide."], "values": {"sites": {"K1": {"Vzz_1e21_V_per_m2": -0.5, "asymmetry": 0.0, "isotope": "39K", "quadrupole_coupling_size_MHz": 0.722, "highest_NQR_line_MHz": 0.361}, "K2": {"Vzz_1e21_V_per_m2": -2.3, "asymmetry": 0.22, "isotope": "39K", "quadrupole_coupling_size_MHz": 3.35, "highest_NQR_line_MHz": 1.69}, "Pd": {"Vzz_1e21_V_per_m2": null}, "Cl1": {"Vzz_1e21_V_per_m2": 0.44, "asymmetry": 0.0, "Vzz_axis": "along c", "isotope": "35Cl", "quadrupole_coupling_size_MHz": 0.871, "highest_NQR_line_MHz": 0.435}, "Cl2": {"Vzz_1e21_V_per_m2": 17.6, "asymmetry": 0.07, "Vzz_axis": "towards a neighbouring Pd", "isotope": "35Cl", "quadrupole_coupling_size_MHz": 34.7, "highest_NQR_line_MHz": 17.3}}}, "structure": {"cell": {"a": 8.11, "c": 7.376}, "sites": [["K", "2a", 0, 0, 0], ["K", "4h", 0.1597, 0.6597, 0.5], ["Pd", "2d", 0, 0.5, 0], ["Cl", "2b", 0, 0, 0.5], ["Cl", "8k", 0.3561, 0.8561, 0.2171]], "relaxed_in": "r²SCAN+rVV10", "starting_structure": "a calculated one from the Alexandria database"}, "ground_state": {"method": "r²SCAN+rVV10", "program": "dft", "energy_above_hull_meV_per_atom": 33, "magnetic_order": "none"}, "notes_on_the_results": {"notes": ["In 10²¹ V/m², Vzz comes out as −18.1 (asymmetry 0.03) at Pd. That isn't given as a value, since it's what is left of large parts that cancel, on which our codes have disagreed.", "By Löwdin's projections, Cl1's p orbital along the axis of Vzz holds 1.94 electrons, and the two across it 1.93 each on average; Cl2's p orbital along the axis of Vzz holds 1.65 electrons, and the two across it 1.96 each on average. These counts move charge from anions to cations, so they compare only between sites with like neighbours, and to about 0.03 electron. In our tests such counts followed large changes of a gradient, but not always those of about 10%."]}, "run_times": {"this_property": ["r²SCAN+rVV10 single point with electric field gradients (18 atoms, 5×5×5 k-mesh): 8 s on 16 vCPUs (Intel Xeon).", "r²SCAN+rVV10 single point (18 atoms, 5×5×5 k-mesh): 13 s on 16 vCPUs (Intel Xeon).", "Together these used 5.6 vCPU-minutes."]}}